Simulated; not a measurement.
{"formula": "NiAlAtO6", "space_group": "P4_2nm", "property": "magnetic ground state among collinear orders", "method": {"name": "r²SCAN+U (U = 2.4 eV on Ni)", "program": "dft", "known_error": "On oxides and halides with a U in our tests, it told rightly whether a magnet has a net moment or is an antiferromagnet in 158 of 184, missed measured ordered moments by 0.3 μB on average, and gave an order to 10 of 11 that really have none."}, "notes": ["The moments are spins alone, and a site's is that within a sphere whose radius is about 0.4 of its atom's shortest bond.", "A label such as O2 counts that element's sites, in the structure's order.", "The values with spin–orbit coupling rest on a further run, with no atom moved and the spins started along c. All the others leave it out.", "Nearly all the compounds of At from which the hull is built are copies of like elements' compounds, so a missing competing phase is likelier than usual.", "Spin–orbit coupling, left out unless a result names it, is strong in At. In our r²SCAN tests it raised four astatides' formation energies by 0.2 eV per At atom, lowered KAtF₄'s by as much, and narrowed the astatides' gaps by up to 0.9 eV.", "In our tests on oxides of divalent Mn or Ni, the gap in r²SCAN with a U was mostly too narrow, by up to 1.8 eV."], "caution": "Some of these results are doubtful; see the notes after them.", "values": {"magnetic_order": "antiferromagnetic", "kind_of_order_is_decided_in_this_method": true, "net_moment_μB_per_formula_unit": 0.0, "site_moments_μB": {"Ni": [1.66, -1.66], "O2": [0.03, -0.03]}, "with_spin_orbit": {"sizes_of_spin_moments_μB": {"Ni": 1.66}}, "without_it_on_the_same_k_points": {"sizes_of_spin_moments_μB": {"Ni": 1.66}}, "list_of_orders": [{"order": "the ground state's order (spins opposed in half of the Ni–Ni pairs at 4.61 Å and half at 5.60 Å)", "energy_meV_per_magnetic_atom": -14.3}, {"order": "parallel spins", "energy_meV_per_magnetic_atom": 0}, {"order": "spins opposed in all of the Ni–Ni pairs at 4.61 Å and half at 5.60 Å", "energy_meV_per_magnetic_atom": 1.1}, {"order": "spins opposed in none of the Ni–Ni pairs at 4.61 Å and half at 5.60 Å", "energy_meV_per_magnetic_atom": 2.9}]}, "structure": {"cell": {"a": 4.611, "c": 9.096}, "sites": [["Ni", "2a", 0, 0, 0], ["Al", "2a", 0, 0, 0.3305], ["At", "2a", 0, 0, 0.6668], ["O", "4c", 0.1909, 0.1909, 0.4928], ["O", "4c", 0.2046, 0.2046, 0.8319], ["O", "4c", 0.1911, 0.1911, 0.174]], "relaxed_in": "r²SCAN+U (U = 2.4 eV on Ni)", "starting_structure": "a guess, made by putting other elements into another crystal's structure, with its cell estimated from like compounds, by learned potentials and a fit to DFT's volumes"}, "ground_state": {"method": "r²SCAN+U", "program": "dft", "energy_above_hull_meV_per_atom": 95}, "notes_on_the_results": {"notes": ["By their coarse meshes of k-points, the list's energies can be several meV off.", "Spins are opposed in half of the Ni–Ni pairs at 4.61 Å and in half at 5.60 Å. The spins form (100) layers 2.3 Å apart, two up and two down.", "This is the lowest state found from eight collinear starts. The list's distances and energies, per Ni, are from rougher runs with fewer k-points, on the structure relaxed from parallel spins. With the two compared states relaxed and with the full k-points, this state lies 15.3 meV per Ni below parallel spins. The list leaves out further states, from +5.9 up.", "The electrons with a U may settle in several states, and this is the lowest that a search found in this cell.", "The ground state's band edges weren't searched for again with spin–orbit coupling, so its gap with that may be too wide."]}}